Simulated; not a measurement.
{"formula": "Pd4As3Se5", "space_group": "R3", "property": "orbital make-up of the electronic states", "method": {"name": "r²SCAN, with Löwdin's projections of the states", "program": "our DFT code", "known_error": "In our tests on 61 crystals, our DFT code and VASP agreed within 0.05 eV on a centre and 1 point on a share nine times in ten, but another choice of orbitals often changes a share by 10 to 60% of itself, and typically moves a centre by 0.1 eV, or by 0.3 for an early metal's d and 0.7 for a metal's p."}, "notes": ["Our DFT code projects the states on free atoms' orbitals, made orthogonal by Löwdin's method, and our own script averages over energy, so counts and shares are approximate.", "A shell's centre is the mean energy of the middle 80% of its filled states, over all its element's atoms, and its marks are the means around their 10% and 90% points. Its count includes its share of the bonds, so a formally empty shell has one too.", "Energies are from the Fermi level, and states are counted down to −12 eV, or −17 for As 4s, As 4p and Se 4p. A shell may have gaps between its marks, so its centre is a mean and needn't be a level. Weight in a distant band can pull a mark far out, and the centre too.", "Densities of states are of both spins, and are converged to about 5%, except beside narrow peaks and in dips. Those at the Fermi level are averaged over about 0.1 eV, so beside a steep edge they take in its tail.", "The rest of the states lies in shells that aren't named, such as most elements' outer s, or in no orbital, as between the atoms. Most metals' empty p shells aren't projected on, so their neighbours' counts and shares take in part of that weight.", "These states are calculated without spin–orbit coupling, which would split Se 4p."], "structure": {"cell": {"a": 8.753, "c": 10.606}, "sites": [["Pd", "3a", 0, 0, 0], ["Pd", "9b", -0.0006, 0.4913, 0.009], ["As", "9b", 0.014, 0.2548, 0.8792], ["Se", "3a", 0, 0, 0.3943], ["Se", "3a", 0, 0, 0.6204], ["Se", "9b", 0.0924, 0.6846, 0.8035]], "relaxed_in": "r²SCAN", "starting_structure": "a calculated one, made by putting other elements into a structure from the Materials Project or the Crystallography Open Database and relaxing it with the learned potential PET-OMat"}, "values": {"filled_shells": {"Pd 4d": {"electrons_per_atom": 9.0, "centre_eV": -3.71, "lower_mark_eV": -5.6, "upper_mark_eV": -2.1}, "As 4s": {"electrons_per_atom": 1.8, "centre_eV": -11.1, "lower_mark_eV": -14.1, "upper_mark_eV": -4.7}, "As 4p": {"electrons_per_atom": 3.2, "centre_eV": -3.99, "lower_mark_eV": -7.3, "upper_mark_eV": -1.3}, "Se 4p": {"electrons_per_atom": 4.3, "centre_eV": -4.22, "lower_mark_eV": -6.9, "upper_mark_eV": -1.3}}, "states_at_the_fermi_level_per_eV_per_atom": 0.44, "mean_states_per_eV_per_atom_in_ranges_from_the_fermi_level": {"−1.5 to 0 eV": 0.32, "−0.3 to 0 eV": 0.46, "0 to 0.3 eV": 0.44, "0 to 1.5 eV": 0.49}, "shares_at_the_fermi_level_percent": {"Se 4p": 39, "Pd 4d": 35, "As 4p": 16, "As 4s": 5, "the rest": 6}, "states_at_the_fermi_level_per_eV_per_atom_of_its_element": {"Pd 4d": 0.46, "As 4s": 0.093, "As 4p": 0.28, "Se 4p": 0.41}}, "ground_state": {"method": "r²SCAN", "program": "our DFT code", "energy_above_hull_meV_per_atom": 15, "magnetic_order": "none"}, "notes_on_the_results": {"notes": ["Within 1.5 eV of the Fermi level the density of states, per eV and atom and averaged over about 0.1 eV, is highest (0.68) at +0.95 eV. Within 1.5 eV of the Fermi level it is lowest (0.060) at −1.15 eV."]}, "run_times": {"this_property": ["Our DFT code, r²SCAN single point with density of states (12 atoms, 6×6×6 k-mesh, 11×11×11 k-mesh for the density of states): 61 s on 16 vCPUs (AMD EPYC)."]}}